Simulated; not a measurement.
{"step": "C2H5* → CH3* + CH2*", "face": "Al₃Sc(111)", "about": "Part of a network of reactions for the thermal atomic layer deposition of Al3Sc on itself. The slab was cut from the crystal at rev-vdW-DF2's lattice (a = 4.094 Å), and is 7.3 Å thick, with its lowest 50% of atoms held and Al and Sc outermost. In rev-vdW-DF2 it had the lowest surface energy of 9 endings of 5 low-index faces that aren't polar, each in its smallest cell, at chemical potentials midway between those of the film's equilibria with its two neighbouring solids. In rev-vdW-DF2's tests of this slab with Cl, CO and an adatom, a finer k-mesh than the energies' moved an energy of adsorption by up to 0.03 eV (2.3%), a wider cell (where the site was the same) by 0.04 eV (2.8%), and more held layers by 0.11 eV (7.6%), where the percentages are of those energies' mean size.", "method": "Plane-wave PAW DFT in our DFT code. rev-vdW-DF2 made the structures and vibrations, from starts that learned potentials proposed, and r²SCAN+rVV10, optB88-vdW and RPBE are single points on those structures. optB88-vdW is close kin to rev-vdW-DF2, so their agreement shows little, and RPBE has no dispersion, so it binds large fragments too weakly. A star marks what is adsorbed. Each fragment is alone in its cell on a clean face, where a film that grows is crowded and rough. Energies are electronic, with no zero-point energy unless they say so. The slab is Al48Sc16, with its lowest 32 atoms held, in a cell of 1.16 nm² by 25 Å, with a dipole correction. Its k-mesh is 2×2 shifted for structures and 3×3 shifted for energies, which are extrapolated from a Gaussian smearing of 0.2 eV. Each energy had a search for lower electronic states. rev-vdW-DF2's also tested for a magnet, and the other methods have spin only where it found one. Wavenumbers are with the slab held still, so by the reduced mass the stretch of a bond to one of its atoms is too low, by up to about half where that atom is much the lighter. Reactants and products are each at their lowest found, and apart, from runs that aren't among those timed here. Atoms count as bonded within 1.22 times the sum of their covalent radii plus 0.1 Å, and hollows of different stacking aren't told apart.", "search": "The learned potential PET-MAD began 18 scans and 40 guesses with the bonds half made, and refined the lowest, which it also tried at 24 other places. Another learned potential climbed from 32 copies of the lowest tops. DFT tried 4 of the lowest paths, and a lower one may exist. Moves between sites and conformers are taken to be faster than the step. One calculator jumped between all these structures, which is the likely cause of any warning on its trajectory's energy.", "known_errors": ["Against 15 barriers of small molecules on Ru, Rh, Ir and NiAl, derived from measurements (three are those of functionals that match molecular beams, one of them RPBE), the mean absolute error was 0.41 eV (46% of the mean size) in rev-vdW-DF2, 0.50 (55%) in r²SCAN+rVV10, 0.35 (39%) in optB88-vdW and 0.16 (18%) in RPBE. On average rev-vdW-DF2 put the 7 from the gas 0.56 eV (77%) too low, the 5 splittings on the surface 0.29 eV (31%) too low and the 3 recombinations 0.28 eV (22%) too high. In rev-vdW-DF2, 29 differences between them of over 0.2 eV (0.87 on average) were 58% off, and 86% had the right sign. So rev-vdW-DF2 missed our pass mark (0.2 eV and 25%, with differences under 50% off and 85% right in sign). RPBE met it. Trends between faces are barely tested. No measured case had a halogen, a precursor or a large ligand, or was on Mo or a silicide.", "A random 162 steps were searched again on PET-MAD alone, about three times as hard and from another seed. In rev-vdW-DF2 its top was over 0.1 eV lower (about 14% of a typical barrier) in 24, and that much higher in 11. Only 10 of the lower ones were converged saddles that lead to the products, and those were at most 0.5 eV lower.", "As a test of the program alone, VASP made r²SCAN+rVV10 single points on the same structures for 1099 steps of smaller fragments without spin. Its barriers differed from our DFT code's by a mean 0.004 eV (0.6% of their mean size), and by at most 0.03."], "outcome": "The top is a saddle that was converged on DFT's forces, with a negative curvature along its mode. DFT relaxations from its two sides gave the structures before and after it. Those could stop at 0.05 eV/Å, so either may be a shelf and no true minimum.", "top_above_the_reactants_eV": {"rev-vdW-DF2": 1.8, "r²SCAN+rVV10": 1.92, "optB88-vdW": 1.76, "RPBE": 1.81, "range": "0.16 eV, 9% of their mean size (0.16 eV without RPBE)"}, "reaction_energy_eV": {"rev-vdW-DF2": -0.26, "r²SCAN+rVV10": -0.33, "optB88-vdW": -0.3, "RPBE": -0.13, "range": "0.20 eV, 78% of their mean size (0.07 eV without RPBE)", "signs": "agree"}, "rates": {"about": "By transition-state theory, at kT/h over the highest in free energy of the top and the two sides, with no tunnelling, diffusion or count of equivalent paths. Where two fragments meet, a constant is per site, and is to be multiplied by both coverages. The adsorbate's atoms vibrate harmonically on a rigid slab, with imaginary modes and those under 50 cm⁻¹ raised to that, which understates the entropy of what is loosely bound.", "°C": [200, 300, 400], "forward": {"rev-vdW-DF2_zero_point_change_to_the_top_eV": -0.11, "rev-vdW-DF2_prefactor_over_the_top_at_300_°C_per_s": "1.2e+13", "log10_rate_constant_per_s": {"rev-vdW-DF2": [-5.0, -1.8, 0.5], "r²SCAN+rVV10": [-6.3, -2.9, -0.4], "optB88-vdW": [-4.6, -1.5, 0.8], "RPBE": [-5.1, -1.8, 0.5], "range": [1.7, 1.4, 1.2], "range_without_RPBE": [1.7, 1.4, 1.2]}}, "backward": {"rev-vdW-DF2_zero_point_change_to_the_top_eV": 0.0, "rev-vdW-DF2_prefactor_over_the_top_at_300_°C_per_s": "1.5e+13", "log10_rate_constant_per_s": {"rev-vdW-DF2": [-8.8, -4.9, -2.2], "r²SCAN+rVV10": [-10.9, -6.6, -3.7], "optB88-vdW": [-8.9, -5.0, -2.3], "RPBE": [-7.5, -3.8, -1.3], "range": [3.4, 2.8, 2.4], "range_without_RPBE": [2.1, 1.7, 1.5]}}}, "in_rev-vdW-DF2": {"apart": {"C2H5*": "C to 1 Al and 1 Sc; C to 1 Sc", "CH2*": "C to 2 Al and 1 Sc; H to 1 Sc", "CH3*": "C to 1 Al and 1 Sc; H to 1 Sc"}, "along_the_path": {"before": {"eV_against_the_top_on_the_structures_mesh": -1.69, "parting_C1–C4_Å": 1.54, "bonded": "C to 1 Al and 1 Sc; H to 1 Sc"}, "top": {"eV_against_the_top_on_the_structures_mesh": 0.0, "parting_C1–C4_Å": 2.18, "bonded": "C to 2 Al and 1 Sc; H to 1 Sc; C to 1 Al"}, "after": {"eV_against_the_top_on_the_structures_mesh": -1.89, "parting_C1–C4_Å": 3.12, "bonded": "C to 2 Al and 1 Sc; H to 1 Sc (×2); C to 1 Al and 1 Sc"}}, "at_the_top": {"bonds_to_the_slab_Å": {"C1–Al(s)": [2.12, 2.23], "C1–Sc(s)": [2.32], "H2–Sc(s)": [2.2], "C4–Al(s)": [2.33]}, "own_bonds_Å": {"C1–H2": 1.12, "C1–H3": 1.1, "C4–H5": 1.1, "C4–H6": 1.09, "C4–H7": 1.1}, "bader_charge_e": -1.28, "bader_charges_e": {"C1": -1.08, "H2": -0.01, "H3": 0.05, "C4": -0.32, "H5": 0.02, "H6": 0.03, "H7": 0.02}, "work_function_eV": {"clean": 4.43, "with_it": 4.06}, "d_band_centre_of_the_bonded_atoms_when_clean_eV": 1.95, "largest_move_of_a_slab_atom_Å": 0.29, "wavenumbers_cm-1": "571i 96 153 183 240 295 400 581 615 696 832 972 1084 1355 1359 1401 2789 2932 2990 3048 3084", "structure_Å": "C1 0.00 0.00 1.42; H2 -0.87 0.52 1.89; H3 0.83 0.13 2.13; C4 -0.26 -1.83 2.57; H5 0.71 -2.25 2.85; H6 -0.63 -1.14 3.34; H7 -1.03 -2.60 2.38; Sc(s) -1.43 0.78 -0.23; Al(s) 1.45 0.83 -0.06; Al(s) -0.08 -1.77 0.25"}}, "run_times": ["a search for a fragment's poses with the learned potential PET-MAD (71 atoms): 162 s on 16 vCPUs (AMD EPYC).", "a search for a step's saddles with the learned potential PET-MAD (71 atoms): 1,105 s on 16 vCPUs (AMD EPYC).", "rev-vdW-DF2 search for a saddle and its ends in our DFT code, with the learned potential PET-MAD choosing the steps, 2 runs (71 atoms): 406 to 900 s each on 16 vCPUs (AMD EPYC).", "rev-vdW-DF2 relaxation of a slab in our DFT code (64 atoms): 17 s on 16 vCPUs (AMD EPYC).", "rev-vdW-DF2 single point on a slab in our DFT code, with a search for lower electronic states, 3 runs (64 to 71 atoms): 14 to 195 s each on 16 vCPUs (AMD EPYC).", "r²SCAN+rVV10 single point on a slab in our DFT code, with a search for lower electronic states, 2 runs (64 to 71 atoms): 59 to 92 s each on 16 vCPUs (AMD EPYC).", "optB88-vdW single point on a slab in our DFT code, with a search for lower electronic states, 2 runs (64 to 71 atoms): 23 to 37 s each on 16 vCPUs (AMD EPYC).", "RPBE single point on a slab in our DFT code, with a search for lower electronic states, 2 runs (64 to 71 atoms): 12 to 36 s each on 16 vCPUs (AMD EPYC).", "searches for saddles and their ends with a learned potential, and not DFT (71 atoms): 21 s on one shared H100.", "rev-vdW-DF2 force constants of an adsorbate by finite differences in our DFT code, 2 runs (71 atoms): 199 to 332 s each on 16 vCPUs (AMD EPYC)."]}